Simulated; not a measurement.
{"formula": "Fe2Co3Ir2", "space_group": "C2/m", "property": "plasma frequency and Fermi velocity", "method": {"name": "r²SCAN", "program": "The DFT code and BoltzTraP2 26.3.1", "known_error": "In our tests on 28 metals, its plasma frequencies missed the measured ones by 13% in the median and were mostly too high, most of all in the magnets Fe and FeSn, at 1.7 and 2.6 times the measured."}, "notes": ["BoltzTraP2 interpolated the bands from 14306 irreducible k-points. The sums over the Fermi surface are at 300 K, without spin–orbit coupling. The plasma frequency is Drude's, unscreened. All electrons are taken to have one mean free path λ, which isn't calculated. Correlations that make electrons heavier are left out.", "These are the figures of the magnetic order that is given, and can change much with that order.", "The remaining notes are on the crystal's structure and ground state.", "r²SCAN puts the magnetic metals Cr, Fe and Co too low in energy beside many of their compounds, so one that has been made can seem unstable, most of all where that element is among its competing phases.", "r²SCAN can give a metal moments that are too large, or that the real one lacks, and can choose the wrong order."], "caution": "The crystal's structure or ground state is in some doubt; see the notes after the results.", "structure": {"cell": {"a": 8.342, "b": 3.61, "c": 5.782, "beta": 97.65}, "sites": [["Fe", "4i", 0.4252, 0, 0.2688], ["Co", "2a", 0, 0, 0], ["Co", "4i", 0.2883, 0, 0.8642], ["Ir", "4i", 0.1415, 0, 0.4268]], "relaxed_in": "r²SCAN", "starting_structure": "a calculated one from the Alexandria database"}, "values": {"plasma_frequency_eV": 4.11, "rms_fermi_velocity_1e5_m_per_s": 3.17, "resistivity_times_mean_free_path_1e-16_ohm_m2": 10.6, "lowest_plasma_frequency_eV": 3.74, "highest_plasma_frequency_eV": 4.56, "resistivity_times_mean_free_path_along_best_axis_1e-16_ohm_m2": 8.64, "resistivity_times_mean_free_path_along_worst_axis_1e-16_ohm_m2": 12.6, "spin_polarisation_of_current_percent": 15}, "ground_state": {"method": "r²SCAN", "program": "dft", "energy_above_hull_meV_per_atom": 127, "magnetic_order": "ferromagnetic", "kind_of_order_is_decided_in_this_method": false}, "notes_on_the_results": {"notes": ["The plasma frequency is 4.56 eV along b, 4.00 at 6° from c and 3.74 at 6° from the normal to the bc plane, with a root mean square of 4.11.", "The resistivity times λ is 8.64 × 10⁻¹⁶ Ω m² along b, 11.5 at 18° from a and 12.6 at 18° from the normal to the ab plane, with a harmonic mean of 10.6.", "The mean plasma frequency is 3.12 eV for the majority spin and 2.68 eV for the minority spin, which add in squares. In these sums the two spins have 0.21 and 0.58 states per eV and atom, with root-mean-square velocities of 4.62 and 2.42 × 10⁵ m/s. With one relaxation time, the current's spin polarisation is 15%, in favour of the majority spin.", "The remaining notes are on the crystal's structure and ground state.", "The magnetic order is undecided, since the lowest states are too close to rank with confidence."]}, "run_times": {"this_property": ["r²SCAN single point with band energies, 49 runs (7 atoms, 1,296 k-points, spin-polarised): from 17 s (bands at 239 k-points) to 87 s (bands at 530 k-points) on 16 vCPUs, summing to 36 min.", "BoltzTraP2, band interpolation and Boltzmann transport, 3 runs (7 atoms, 14 bands): from 6 s (239 irreducible k-points) to 18 s (1,796 irreducible k-points) on 4 vCPUs (AMD EPYC), summing to 32 s.", "BoltzTraP2, band interpolation and Boltzmann transport, 2 runs (7 atoms, 14 bands): 79 s (5,330 irreducible k-points) and 11 min (14,306 irreducible k-points) on 32 vCPUs (Intel Xeon).", "Together these used 16 vCPU-hours."]}}